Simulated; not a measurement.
{"formula": "Tl3GeF7", "space_group": "Cm", "property": "relaxed structure and formation energy", "method": {"name": "r²SCAN+rVV10", "program": "our DFT code", "known_error": "On layered crystals in our tests, it missed measured formation enthalpies by 0.08 eV per atom and volumes by 1.9% on average; but in 131 F-rich crystals, r²SCAN+rVV10, mostly without a U, made every volume smaller than the measured one, by 6% on average. Its competing phases and elements may have used any of our builds. Put on one zero, their energies agreed within 0.13 meV per atom in nine of ten, but about one magnetic run in fifty ended in another state."}, "notes": ["A learned potential took the relaxation's first steps, and DFT finished it. No distortion of lower symmetry was looked for, except any that an order of spins or orbitals brings, so the crystal may be unstable against one.", "The values with spin–orbit coupling rest on a further run, with no atom moved. All the others leave it out. In our tests on six compounds, our DFT code and VASP differed by 0.01 eV per atom on average in the coupling's effect on the formation energy.", "The hull is built from a list of measured and predicted phases of these elements, in the same method. Most of those were relaxed by a learned potential and then loosely by DFT, which in a few left the potential's cell as it was.", "Without spin–orbit coupling, which lowers free atoms of Tl, Pb, Bi and Po, the cohesive energy is too high.", "A label such as Tl1 counts that element's sites, in the structure's order.", "The formation energy is relative to hcp Tl, diamond Ge and F₂ molecules.", "Without spin–orbit coupling, the gap in r²SCAN+rVV10 of a halide of Tl or Pb is typically about 10% too narrow.", "With spin–orbit coupling a gap in r²SCAN+rVV10 is usually too narrow, so it needn't be nearer the real one than the gap without."], "values": {"formation_energy_eV_per_atom": -2.345, "energy_above_hull_meV_per_atom": 36, "cohesive_energy_eV_per_atom": 3.92, "band_gap_eV": 3.6, "gap_is_direct": false, "least_direct_gap_eV": 4.06, "density_g_per_cm3": 6.9, "volume_Å3_per_atom": 17.92, "magnetic_order": "none", "formation_energy_with_spin_orbit_eV_per_atom": -2.293, "band_gap_with_spin_orbit_eV": 3.46, "least_direct_gap_with_spin_orbit_eV": 3.92, "dimensions_of_bonding": 2, "is_polar": true, "nearest_neighbours_Å": {"Ge–F": 1.79, "Tl–F": 2.36}, "neighbours": {"Tl1": "5 F (1 at 2.36 and 4 at 2.68 to 2.92 Å) [2 more F at 3.11 Å]", "Tl2": "5 F at 2.47 to 2.85 Å [1 more F at 3.04 Å]", "Ge": "6 F at 1.79 to 1.82 Å [GeF₆ octahedron]", "F1": "3 Tl (1 at 2.36 and 2 at 2.47 Å)", "F2": "1 Ge at 1.82 Å and 3 Tl (1 at 2.68 and 2 at 2.77 Å)", "F3": "1 Ge at 1.79 Å and 1 Tl at 2.73 Å (Ge–F–Tl 141°)", "F4 and F5": "1 Ge at 1.80 to 1.81 Å and 2 Tl at 2.72 to 2.92 Å"}, "shortest_distances_of_other_pairs_Å": {"Tl–Tl": 3.76, "Tl–Ge": 3.82}, "lowest_mixture_of_other_formulas": [{"formula": "Tl2GeF6", "space_group": "P-3m1", "share_of_atoms": 0.818, "formation_energy_eV_per_atom": -2.491, "structure_is_from": "the Materials Project"}, {"formula": "TlF", "space_group": "Pbcm", "share_of_atoms": 0.182, "formation_energy_eV_per_atom": -1.889, "structure_is_from": "the Materials Project"}], "energy_above_that_mixture_meV_per_atom": 36}, "structure": {"cell": {"a": 8.182, "b": 7.969, "c": 6.84, "beta": 117.88}, "sites": [["Tl", "2a", 0, 0, 0], ["Tl", "4b", -0.0006, 0.2529, 0.5354], ["Ge", "2a", 0.5028, 0, 0.0592], ["F", "2a", 0.0611, 0, 0.3725], ["F", "2a", 0.3708, 0, 0.2126], ["F", "2a", 0.6399, 0, 0.9182], ["F", "4b", 0.1475, 0.3384, 0.2468], ["F", "4b", 0.3533, 0.1606, 0.8799]], "relaxed_in": "r²SCAN+rVV10", "before_relaxation": {"source": "a calculated one from the Alexandria database", "space_group": "Cm", "cell": {"a": 8.766, "b": 8.317, "c": 7.084, "beta": 120.63}, "sites": [["Tl", "2a", 0, 0, 0], ["Tl", "4b", 0.0103, 0.2534, 0.5182], ["Ge", "2a", 0.5115, 0, 0.0464], ["F", "2a", 0.0564, 0, 0.366], ["F", "2a", 0.3738, 0, 0.1775], ["F", "2a", 0.651, 0, 0.9237], ["F", "4b", 0.1507, 0.3431, 0.2459], ["F", "4b", 0.3713, 0.1584, 0.8579]]}}, "notes_on_the_results": {"notes": ["Through its 5 F, Tl1 shares corners with 6 Tl (Tl–F–Tl 97 to 120°) and 4 Ge. Through its 5 F, Tl2 shares an edge with 1 Ge, and corners with 7 Tl (Tl–F–Tl 90 to 120°) and 2 Ge. Through its 6 F, Ge shares edges with 2 Tl, and corners with 8 Tl.", "The strongest bonds, judged by their lengths, form layers, and the shortest contact between those is Tl–F at 2.85 Å.", "Another structure of this formula, one from the Materials Project in space group P4/mbm, lies 16 meV per atom below the crystal. That structure has a formation energy of −2.361 eV per atom and 16.6 Å³ per atom, and is listed with 22 atoms in its primitive cell. On its own mesh of k-points, that structure's gap is 3.9 eV in r²SCAN+rVV10.", "No moments survive from a start with parallel spins.", "The band gap is indirect, from a point near k = (0, 0.44, 0) to a point near k = (1, 0, −0.33). The least direct gap lies at a point near k = (0.92, 0.07, −0.25). Here k is in the reciprocal axes of the conventional cell."]}, "run_times": {"relaxation_and_ground_state": ["The learned potential PET-MAD, first guess at the structure, which DFT may not use (11 atoms): 11 s on 4 vCPUs (AMD EPYC).", "Our DFT code, r²SCAN+rVV10 single point, 2 runs (11 atoms): 17 s (45 k-points, spin-polarised) and 19 s (36 k-points) on 4 vCPUs (Intel Xeon).", "Our DFT code, r²SCAN+rVV10 relaxation, 2 runs (11 atoms): 13 s (192 k-points, 2 steps) and 14 s (45 k-points, 8 steps) on 16 vCPUs (Intel Xeon).", "Our DFT code, r²SCAN+rVV10 single point with band energies (11 atoms, 45 k-points, bands at 119 k-points): 5 s on 16 vCPUs (AMD EPYC).", "Our DFT code, r²SCAN+rVV10 single point with band energies, 3 runs (11 atoms, 45 k-points): from 15 s (bands at 17 k-points) to 23 s (bands at 34 k-points) on 4 vCPUs (Intel Xeon), summing to 56 s.", "Our DFT code, r²SCAN+rVV10+SOC single point with band energies, 2 runs (11 atoms, 36 k-points): 9 s (with a search for the band edges over many further k-points) and 14 s (bands at 15 k-points) on 16 vCPUs (Intel Xeon).", "Together these used 22 vCPU-minutes."]}}